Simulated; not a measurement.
{"formula": "Ge3TeSe2", "space_group": "P2_1/m", "property": "band gap", "method": {"name": "HSE06, without phonons or spin–orbit coupling, but for the values that name the coupling", "program": "dft"}, "notes": ["HSE06's band edges were sought on its k-mesh, at points where the ground state's bands lie at or near their edges, and where its own levels pointed to a narrower gap. So a place that symmetry doesn't fix is usually taken from those bands, and is only rough.", "The change that spin–orbit coupling makes to the gap is from HSE06 made self-consistent with it.", "Coordinates of k are in the reciprocal axes of the conventional cell."], "caution": "The crystal's structure or ground state is in some doubt; see the notes after the results.", "values": {"band_gap_eV": 0.47, "gap_type": "indirect", "valence_top_at": "zone-boundary point k = (0, 0, 0.5)", "conduction_bottom_at": "near k = (0.35, 0, 0.37)", "least_direct_gap_eV": 0.99, "least_direct_gap_at": "near k = (0.34, 0, 0.39)", "band_gap_with_spin_orbit_eV": 0.42, "least_direct_gap_with_spin_orbit_eV": 0.95}, "structure": {"cell": {"a": 6.045, "b": 3.93, "c": 12.611, "beta": 96.72}, "sites": [["Ge", "2e", 0.1502, 0.25, 0.156], ["Ge", "2e", 0.2141, 0.25, 0.5104], ["Ge", "2e", 0.3569, 0.25, 0.838], ["Te", "2e", 0.5564, 0.25, 0.3721], ["Se", "2e", 0.7632, 0.25, 0.0467], ["Se", "2e", 0.9708, 0.25, 0.7276]], "relaxed_in": "r²SCAN+rVV10", "starting_structure": "a calculated one from the Alexandria database"}, "ground_state": {"method": "r²SCAN+rVV10", "program": "dft", "energy_above_hull_meV_per_atom": 76, "band_gap_eV": 0.26, "band_gap_with_spin_orbit_eV": 0.22, "magnetic_order": "none"}, "notes_on_the_results": {"notes": ["The remaining notes are on the crystal's structure and ground state.", "The crystal's relaxation moved far from the starting structure.", "Another structure of this formula, one from OQMD in space group P3m1, lies 21 meV per atom below the crystal."], "on_the_method": {"known_error": "In our tests on 27 semiconductors to which it gave under 1 eV, HSE06 missed the measured gap by 0.2 eV on average."}}, "run_times": {"this_property": ["HSE06 single point with band energies, 4 runs (12 atoms): from 19 s (18 k-points, bands at 3 k-points) to 68 s (70 k-points, bands at 13 k-points) on 16 vCPUs (AMD EPYC), summing to 3.4 min.", "HSE06+SOC single point with band energies (12 atoms, 18 k-points, bands at 3 k-points): 1.9 min on 32 vCPUs (AMD EPYC).", "Together these used 1.9 vCPU-hours."]}}